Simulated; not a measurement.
{"material": "YScO₃/AgTaO₃ on SrTiO₃(001)", "family": "junctions of perovskite oxides", "design": {"substrate": "SrTiO3", "face": "001", "first": "YScO3", "second": "AgTaO3"}, "junction": "YScO₃/AgTaO₃ on SrTiO₃(001)", "structure": "perovskite", "substrate": "SrTiO₃", "face": "(001)", "method": {"program": "dft", "version": "0.2.0 for most permittivities and relaxations of superlattices", "settings": "PAW at 520 eV. Each layer is relaxed in r²SCAN as a strained bulk crystal. Its band edges are those of a dielectric-dependent hybrid, which is PBE0 with its share of exact exchange set once to the inverse of the layer's electronic permittivity in r²SCAN. r²SCAN adds the shifts from a finer k-mesh and from spin–orbit coupling. The potentials at the atoms of an r²SCAN superlattice line up the two layers, whose middles are held while the interfaces relax, and the barriers are the mean of its two interfaces'."}, "check_against_measurements": {"summary": "The barrier for holes was compared with five measured junctions (Schafranek et al., 2011; Treske et al., 2015; Baniecki et al., 2017; Kim et al., 2019; Hoffmann et al., 2026), which are too few for a verdict. Two of the five are photoemission values that their authors think 0.3 and 0.4 eV too small, and two more junctions were left out since laboratories disagree. Its mean error was 0.58 eV in a value, more than the measured values' mean size of 0.34 eV, and 0.43 eV in a change between two junctions, which beats predicting no change (0.73 eV) only through one of the five. Two barriers calculated as 1.1 eV were measured as 0.16 and 0.30 eV, and one calculated as −0.54 eV as 0.15 eV. HSE06, which hadn't been chosen beforehand, did better on the same five, with 0.37 eV in a value and 0.16 eV in a change. The barrier for electrons did worse than predicting no change, with a mean error of 1.2 eV on six junctions, whose values were derived from valence offsets and gaps, or from tunnelling fits that their authors call underestimates (Kim et al., 2017 and 2019; Cho et al., 2021). Alloys and the gaps are unchecked.", "properties": {"barrier for holes": {"bar": "missed, with too few cases, an error in a change of 0.43 eV, against a bar of 0.35 and 0.73 for predicting no change, and an error in a value of 0.58 eV, against a bar of 0.17", "least_change_taken_as_resolved": "0.75 eV"}}, "failed": {"barrier for electrons": "an error in a change of 0.83 eV, against a bar of 0.13 and 0.27 for predicting no change"}}, "warnings": "An alloy is one small ordered cell, the interfaces are undoped, and the atoms don't vibrate. Whether a layer could be grown, or would relax its strain, separate or take another structure, is untested. Each bulk layer keeps a centre of inversion, so a ferroelectric is calculated unpolarised. The superlattice's free planes can polarise. In five junctions with a titanate, barring their moves in the plane changed the r²SCAN line-up by up to 0.05 eV. Relaxed in the DFT code's r²SCAN, eleven alloys' lattice constants lay from 0.1% below to 0.8% above the interpolated ones, so an alloy's strains can be out by that much. Two B cations in equal amounts are in rock-salt order, whose gap may be far from a random alloy's. The layers share an AO plane at one interface and a BO₂ plane at the other, and the barriers are the mean of the two. Those planes leave no charge even where the cations' valences differ, so any electron gas is left out.", "definitions": "The barrier for electrons is the second layer's conduction edge less the first's, and that for holes is the first's valence edge less the second's. Of the four methods, the last is the result, and the only one that the check against measurements speaks of. The substrate only sets the lattice in the plane. Strain is positive under tension, against a lattice that in an alloy is interpolated linearly between calculated ones.", "barriers_from_the_first_layer_into_the_second_eV": {"r²SCAN": {"electrons": -2.419, "holes": -0.292}, "HSE06": {"electrons": -2.693, "holes": -0.193}, "dielectric-dependent hybrid": {"electrons": -2.844, "holes": -0.59}, "that hybrid with spin–orbit coupling": {"electrons": -2.86, "holes": -0.691}}, "calculated_alignment": "straddling (type I)", "layers": [{"material": "YScO₃", "is_an_ordered_model_of_an_alloy": false, "strains_along_the_cell_vectors_in_the_plane_percent": [-0.9, -0.9], "principal_strains_in_the_plane_percent": [-0.9, -0.9], "strain_along_the_growth_percent": 1.2, "mean_bonds_A": {"Sc–O": 2.094}, "mean_B_O_B_angles_degrees": {"in the plane": 141.0, "across the plane": 137.8}, "electronic_permittivity_r2scan": 4.34, "share_of_exact_exchange": 0.23, "orbitals_of_the_edges_r2scan": {"valence": {"O 2p": 0.965, "Y 4p": 0.006, "Y 4d": 0.026}, "conduction": {"O 2p": 0.058, "Sc 3d": 0.841, "Y 4d": 0.101}}, "gap_eV": {"r²SCAN": 5.015, "HSE06": 6.294, "dielectric-dependent hybrid": 6.843, "that hybrid with spin–orbit coupling": 6.835}, "structure_before_relaxing_A": {"symbols": ["O", "O", "O", "O", "O", "O", "O", "O", "O", "O", "O", "O", "Sc", "Sc", "Sc", "Sc", "Y", "Y", "Y", "Y"], "cell": [[5.524, 0.0, 0.0], [0.0, 5.524, 0.0], [0.0, 0.0, 7.925734]], "positions": [[1.2429, 1.5191, -0.198139], [4.0049, 1.2429, 0.198139], [1.5191, 4.2811, -0.198139], [4.2811, 4.0049, 0.198139], [0.276206, 0.0, 1.981434], [2.485794, 2.762, 1.981434], [1.2429, 1.5191, 4.161006], [4.0049, 1.2429, 3.764728], [1.5191, 4.2811, 4.161006], [4.2811, 4.0049, 3.764728], [-0.276206, 0.0, 5.944301], [3.038206, 2.762, 5.944301], [0.0, 0.0, 0.0], [2.762, 2.762, 0.0], [0.0, 0.0, 3.962867], [2.762, 2.762, 3.962867], [2.762, 0.0, 1.981434], [0.0, 2.762, 1.981434], [2.762, 0.0, 5.944301], [0.0, 2.762, 5.944301]]}, "structure_after_relaxing_A": {"symbols": ["O", "O", "O", "O", "O", "O", "O", "O", "O", "O", "O", "O", "Sc", "Sc", "Sc", "Sc", "Y", "Y", "Y", "Y"], "cell": [[5.524, 0.0, 0.0], [0.0, 5.524, 0.0], [0.0, 0.0, 7.977825]], "positions": [[1.083969, 1.679674, 7.428888], [3.845969, 1.082326, 0.548937], [1.678031, 4.441674, 7.428888], [4.440031, 3.844326, 0.548937], [0.709903, 0.29932, 1.994456], [2.052097, 3.06132, 1.994456], [1.083969, 1.679674, 4.537849], [3.845969, 1.082326, 3.439976], [1.678031, 4.441674, 4.537849], [4.440031, 3.844326, 3.439976], [4.814097, -0.29932, 5.983369], [3.471903, 2.46268, 5.983369], [-0.0, 0.0, 0.0], [2.762, 2.762, 0.0], [0.0, -0.0, 3.988913], [2.762, 2.762, 3.988913], [2.865009, -0.308366, 1.994456], [-0.103009, 2.453634, 1.994456], [2.658991, 0.308366, 5.983369], [0.103009, 3.070366, 5.983369]]}}, {"material": "AgTaO₃", "is_an_ordered_model_of_an_alloy": false, "strains_along_the_cell_vectors_in_the_plane_percent": [-0.54, -0.54], "principal_strains_in_the_plane_percent": [-0.54, -0.54], "strain_along_the_growth_percent": 0.44, "mean_bonds_A": {"Ta–O": 1.987}, "mean_B_O_B_angles_degrees": {"in the plane": 159.7, "across the plane": 163.9}, "electronic_permittivity_r2scan": 5.94, "share_of_exact_exchange": 0.168, "orbitals_of_the_edges_r2scan": {"valence": {"O 2p": 0.431, "Ag 4d": 0.563}, "conduction": {"Ta 5d": 1.0}}, "gap_eV": {"r²SCAN": 2.304, "HSE06": 3.408, "dielectric-dependent hybrid": 3.41, "that hybrid with spin–orbit coupling": 3.285}, "structure_before_relaxing_A": {"symbols": ["O", "O", "O", "O", "O", "O", "O", "O", "O", "O", "O", "O", "Ta", "Ta", "Ta", "Ta", "Ag", "Ag", "Ag", "Ag"], "cell": [[5.524, 0.0, 0.0], [0.0, 5.524, 0.0], [0.0, 0.0, 7.879565]], "positions": [[1.2429, 1.5191, -0.197003], [4.0049, 1.2429, 0.197003], [1.5191, 4.2811, -0.197003], [4.2811, 4.0049, 0.197003], [0.276181, 0.0, 1.969891], [2.485819, 2.762, 1.969891], [1.5191, 1.2429, 4.136785], [4.2811, 1.5191, 3.74278], [1.2429, 4.0049, 4.136785], [4.0049, 4.2811, 3.74278], [-0.276181, 0.0, 5.909673], [3.038181, 2.762, 5.909673], [0.0, 0.0, 0.0], [2.762, 2.762, 0.0], [0.0, 0.0, 3.939782], [2.762, 2.762, 3.939782], [2.762, 0.0, 1.969891], [0.0, 2.762, 1.969891], [2.762, 0.0, 5.909673], [0.0, 2.762, 5.909673]]}, "structure_after_relaxing_A": {"symbols": ["O", "O", "O", "O", "O", "O", "O", "O", "O", "O", "O", "O", "Ta", "Ta", "Ta", "Ta", "Ag", "Ag", "Ag", "Ag"], "cell": [[5.524, 0.0, 0.0], [0.0, 5.524, 0.0], [0.0, 0.136939, 7.888269]], "positions": [[1.178247, 1.719462, 7.688302], [3.940247, 1.179477, 0.199967], [1.583753, 4.481462, 7.688302], [4.345753, 3.941477, 0.199967], [0.27963, 0.034235, 1.972067], [2.48237, 2.796235, 1.972067], [1.583753, 1.247947, 4.144102], [4.345753, 1.650993, 3.744168], [1.178247, 4.009947, 4.144102], [3.940247, 4.412993, 3.744168], [5.24437, 0.102704, 5.916202], [3.04163, 2.864704, 5.916202], [0.0, 0.0, 0.0], [2.762, 2.762, 0.0], [0.0, 0.06847, 3.944135], [2.762, 2.83047, 3.944135], [2.748372, 0.034235, 1.972067], [0.013628, 2.796235, 1.972067], [2.775628, 0.102704, 5.916202], [-0.013628, 2.864704, 5.916202]]}}], "superlattice": {"thicknesses_A": {"AgTaO₃": 21.7, "YScO₃": 25.9}, "atoms_held": [1, 3, 6, 8, 11, 14, 17, 20, 23, 26, 29, 31, 34, 36, 39, 42, 45, 48, 51, 53, 56, 59, 63, 66, 70, 73, 76, 79, 82, 85, 89, 92, 95, 98, 102, 105, 108, 111, 115, 118], "structure_before_relaxing_A": {"symbols": ["O", "O", "O", "O", "O", "O", "O", "O", "O", "O", "O", "O", "O", "O", "O", "O", "O", "O", "O", "O", "O", "O", "O", "O", "O", "O", "O", "O", "O", "O", "O", "O", "O", "Ta", "Ta", "Ta", "Ta", "Ta", "Ta", "Ta", "Ta", "Ta", "Ta", "Ta", "Ag", "Ag", "Ag", "Ag", "Ag", "Ag", "Ag", "Ag", "Ag", "Ag", "Ag", "O", "O", "O", "O", "O", "O", "O", "O", "O", "O", "O", "O", "O", "O", "O", "O", "O", "O", "O", "O", "O", "O", "O", "O", "O", "O", "O", "O", "O", "O", "O", "O", "O", "O", "O", "O", "O", "O", "O", "Sc", "Sc", "Sc", "Sc", "Sc", "Sc", "Sc", "Sc", "Sc", "Sc", "Sc", "Sc", "Sc", "Y", "Y", "Y", "Y", "Y", "Y", "Y", "Y", "Y", "Y", "Y", "Y", "Y"], "cell": [[5.524, 0.0, 0.0], [0.0, 5.524, 0.0], [0.0, 0.376582, 47.620671]], "positions": [[1.178247, 1.959105, 47.420704], [1.178247, 1.719462, 7.688302], [1.178247, 1.856401, 15.576571], [3.940247, 1.316416, 8.088236], [3.940247, 1.453355, 15.976505], [1.583753, 4.721105, 47.420704], [1.583753, 4.481462, 7.688302], [1.583753, 4.618401, 15.576571], [4.345753, 4.078416, 8.088236], [4.345753, 4.215355, 15.976505], [0.27963, 0.034235, 1.972067], [0.27963, 0.171174, 9.860336], [0.27963, 0.308113, 17.748605], [2.48237, 2.796235, 1.972067], [2.48237, 2.933174, 9.860336], [2.48237, 3.070113, 17.748605], [1.583753, 1.247947, 4.144102], [1.583753, 1.384886, 12.032371], [1.583753, 1.521825, 19.92064], [4.345753, 1.650993, 3.744168], [4.345753, 1.787932, 11.632437], [4.345753, 1.924871, 19.520706], [1.178247, 4.009947, 4.144102], [1.178247, 4.146886, 12.032371], [1.178247, 4.283825, 19.92064], [3.940247, 4.412993, 3.744168], [3.940247, 4.549932, 11.632437], [3.940247, 4.686871, 19.520706], [5.24437, 0.102704, 5.916202], [5.24437, 0.239643, 13.804471], [3.04163, 2.864704, 5.916202], [3.04163, 3.001643, 13.804471], [3.04163, 3.138582, 21.69274], [0.0, -0.0, -0.0], [0.0, 0.136939, 7.888269], [0.0, 0.273878, 15.776538], [2.762, 2.898939, 7.888269], [2.762, 3.035878, 15.776538], [0.0, 0.06847, 3.944135], [0.0, 0.205409, 11.832404], [0.0, 0.342348, 19.720673], [2.762, 2.83047, 3.944135], [2.762, 2.967409, 11.832404], [2.762, 3.104348, 19.720673], [2.748372, 0.034235, 1.972067], [2.748372, 0.171174, 9.860336], [2.748372, 0.308113, 17.748605], [0.013628, 2.796235, 1.972067], [0.013628, 2.933174, 9.860336], [0.013628, 3.070113, 17.748605], [2.775628, 0.102704, 5.916202], [2.775628, 0.239643, 13.804471], [5.510372, 2.864704, 5.916202], [5.510372, 3.001643, 13.804471], [5.510372, 3.138582, 21.69274], [1.083969, 2.056256, 23.138259], [1.083969, 2.056256, 31.116084], [1.083969, 2.056256, 39.093909], [3.845969, 1.458908, 24.236133], [3.845969, 1.458908, 32.213958], [3.845969, 1.458908, 40.191783], [3.845969, 1.082326, 0.548937], [1.678031, 4.818256, 23.138259], [1.678031, 4.818256, 31.116084], [1.678031, 4.818256, 39.093909], [4.440031, 4.220908, 24.236133], [4.440031, 4.220908, 32.213958], [4.440031, 4.220908, 40.191783], [4.440031, 3.844326, 0.548937], [0.709903, 0.675902, 25.681652], [0.709903, 0.675902, 33.659477], [0.709903, 0.675902, 41.637302], [2.052097, 3.437902, 25.681652], [2.052097, 3.437902, 33.659477], [2.052097, 3.437902, 41.637302], [1.083969, 2.056256, 28.225045], [1.083969, 2.056256, 36.20287], [1.083969, 2.056256, 44.180695], [3.845969, 1.458908, 27.127172], [3.845969, 1.458908, 35.104997], [3.845969, 1.458908, 43.082822], [1.678031, 4.818256, 28.225045], [1.678031, 4.818256, 36.20287], [1.678031, 4.818256, 44.180695], [4.440031, 4.220908, 27.127172], [4.440031, 4.220908, 35.104997], [4.440031, 4.220908, 43.082822], [4.814097, 5.601262, 21.69274], [4.814097, 5.601262, 29.670565], [4.814097, 5.601262, 37.64839], [4.814097, 5.601262, 45.626215], [3.471903, 2.839262, 29.670565], [3.471903, 2.839262, 37.64839], [3.471903, 2.839262, 45.626215], [0.0, 0.376582, 23.687196], [0.0, 0.376582, 31.665021], [0.0, 0.376582, 39.642846], [2.762, 3.138582, 23.687196], [2.762, 3.138582, 31.665021], [2.762, 3.138582, 39.642846], [2.762, 2.762, -0.0], [0.0, 0.376582, 27.676109], [0.0, 0.376582, 35.653934], [0.0, 0.376582, 43.631759], [2.762, 3.138582, 27.676109], [2.762, 3.138582, 35.653934], [2.762, 3.138582, 43.631759], [2.865009, 5.592216, 25.681652], [2.865009, 5.592216, 33.659477], [2.865009, 5.592216, 41.637302], [5.420991, 2.830216, 25.681652], [5.420991, 2.830216, 33.659477], [5.420991, 2.830216, 41.637302], [2.658991, 0.684948, 21.69274], [2.658991, 0.684948, 29.670565], [2.658991, 0.684948, 37.64839], [2.658991, 0.684948, 45.626215], [0.103009, 3.446948, 29.670565], [0.103009, 3.446948, 37.64839], [0.103009, 3.446948, 45.626215]]}, "structure_after_relaxing_A": {"symbols": ["O", "O", "O", "O", "O", "O", "O", "O", "O", "O", "O", "O", "O", "O", "O", "O", "O", "O", "O", "O", "O", "O", "O", "O", "O", "O", "O", "O", "O", "O", "O", "O", "O", "Ta", "Ta", "Ta", "Ta", "Ta", "Ta", "Ta", "Ta", "Ta", "Ta", "Ta", "Ag", "Ag", "Ag", "Ag", "Ag", "Ag", "Ag", "Ag", "Ag", "Ag", "Ag", "O", "O", "O", "O", "O", "O", "O", "O", "O", "O", "O", "O", "O", "O", "O", "O", "O", "O", "O", "O", "O", "O", "O", "O", "O", "O", "O", "O", "O", "O", "O", "O", "O", "O", "O", "O", "O", "O", "O", "Sc", "Sc", "Sc", "Sc", "Sc", "Sc", "Sc", "Sc", "Sc", "Sc", "Sc", "Sc", "Sc", "Y", "Y", "Y", "Y", "Y", "Y", "Y", "Y", "Y", "Y", "Y", "Y", "Y"], "cell": [[5.524, 0.0, 0.0], [0.0, 5.524, 0.0], [0.0, 0.376582, 47.620671]], "positions": [[1.090163, 1.862492, 47.038182], [1.178247, 1.719462, 7.688302], [1.197079, 1.850149, 15.547692], [3.940247, 1.316416, 8.088236], [3.960474, 1.487971, 15.994222], [1.557913, 4.728201, 47.019871], [1.583753, 4.481462, 7.688302], [1.567683, 4.614083, 15.567685], [4.345753, 4.078416, 8.088236], [4.326423, 4.246862, 15.996243], [0.341526, 0.065885, 1.934762], [0.27963, 0.171174, 9.860336], [0.328188, 0.369561, 17.750324], [2.416628, 2.809861, 2.021828], [2.48237, 2.933174, 9.860336], [2.420031, 3.095563, 17.749485], [1.588423, 1.24198, 4.167863], [1.583753, 1.384886, 12.032371], [1.270731, 1.811491, 20.063096], [4.351766, 1.62999, 3.731127], [4.345753, 1.787932, 11.632437], [3.907768, 1.43908, 19.503998], [1.196013, 4.02814, 4.175031], [1.178247, 4.146886, 12.032371], [1.680249, 4.727287, 20.103843], [3.982789, 4.396213, 3.722252], [3.940247, 4.549932, 11.632437], [4.404371, 4.22065, 19.368726], [5.230165, 0.107369, 5.917313], [5.24437, 0.239643, 13.804471], [3.050179, 2.867307, 5.929816], [3.04163, 3.001643, 13.804471], [3.237399, 2.952794, 21.573385], [-0.05338, -0.021516, 0.038512], [0.0, 0.136939, 7.888269], [-0.000894, 0.282677, 15.778687], [2.762, 2.898939, 7.888269], [2.758274, 3.046535, 15.767571], [0.017369, 0.061234, 3.98207], [0.0, 0.205409, 11.832404], [-0.032455, 0.379249, 19.733686], [2.772788, 2.824865, 3.908497], [2.762, 2.967409, 11.832404], [2.801844, 3.198033, 19.710355], [2.738708, -0.006665, 1.978391], [2.748372, 0.171174, 9.860336], [2.7417, 0.272714, 17.711714], [0.04014, 2.724448, 1.958308], [0.013628, 2.933174, 9.860336], [0.028826, 2.990185, 17.726766], [2.773666, 0.10077, 5.919729], [2.775628, 0.239643, 13.804471], [5.503236, 2.859577, 5.911922], [5.510372, 3.001643, 13.804471], [5.536669, 3.277748, 21.917179], [1.254402, 1.931141, 23.149814], [1.083969, 2.056256, 31.116084], [1.081973, 2.05768, 39.096343], [3.946986, 1.46413, 24.099466], [3.845969, 1.458908, 32.213958], [3.848947, 1.463896, 40.19911], [3.790989, 0.891866, 0.134766], [1.933946, 4.945233, 23.33748], [1.678031, 4.818256, 31.116084], [1.675867, 4.818781, 39.094389], [4.459884, 4.242765, 24.330501], [4.440031, 4.220908, 32.213958], [4.432379, 4.228829, 40.206439], [4.609858, 3.727932, 0.137854], [0.729744, 0.647707, 25.684122], [0.709903, 0.675902, 33.659477], [0.713903, 0.674256, 41.627541], [2.074905, 3.406579, 25.679961], [2.052097, 3.437902, 33.659477], [2.048528, 3.434194, 41.627302], [1.105169, 2.032594, 28.222648], [1.083969, 2.056256, 36.20287], [1.074796, 2.048752, 44.168168], [3.87763, 1.456167, 27.064543], [3.845969, 1.458908, 35.104997], [3.845089, 1.43825, 43.094818], [1.679062, 4.789578, 28.242915], [1.678031, 4.818256, 36.20287], [1.700191, 4.825038, 44.146619], [4.47434, 4.188069, 27.167177], [4.440031, 4.220908, 35.104997], [4.459366, 4.196142, 43.117186], [4.983373, 5.677526, 21.600044], [4.815375, 5.600591, 29.671489], [4.814097, 5.601262, 37.64839], [4.889013, 5.636693, 45.623976], [3.478334, 2.823339, 29.669971], [3.471903, 2.839262, 37.64839], [3.402419, 2.858786, 45.594045], [0.108736, 0.289505, 23.70717], [0.0, 0.376582, 31.665021], [-0.002716, 0.377785, 39.634329], [2.772706, 3.143199, 23.714954], [2.762, 3.138582, 31.665021], [2.761177, 3.139235, 39.637249], [2.800586, 2.780335, 0.014305], [0.013599, 0.357089, 27.671309], [0.0, 0.376582, 35.653934], [0.02881, 0.365741, 43.600293], [2.780151, 3.129453, 27.673039], [2.762, 3.138582, 35.653934], [2.742067, 3.127626, 43.614514], [2.903167, 5.588869, 25.59263], [2.865009, 5.592216, 33.659477], [2.867108, 5.586626, 41.6376], [5.43527, 2.798676, 25.699948], [5.420991, 2.830216, 33.659477], [5.416877, 2.825777, 41.635104], [2.726449, 0.706838, 21.801052], [2.656266, 0.67506, 29.670258], [2.658991, 0.684948, 37.64839], [2.677903, 0.678105, 45.617925], [0.10836, 3.441461, 29.650754], [0.103009, 3.446948, 37.64839], [0.051665, 3.420883, 45.613858]]}}, "run_times": ["r²SCAN relaxation of a strained layer in the DFT code, 4 runs (20 atoms): 31 to 98 s each on 16 vCPUs (AMD EPYC, Intel Xeon).", "r²SCAN bands and permittivity of a strained layer in the DFT code, 2 runs (20 atoms): 51 to 121 s each on 16 vCPUs (AMD EPYC, Intel Xeon).", "r²SCAN, HSE06, dielectric-dependent hybrid and spin–orbit levels of a strained layer in the DFT code, 2 runs (20 atoms): 78 to 94 s each on 16 vCPUs (AMD EPYC).", "r²SCAN relaxation of the superlattice (120 atoms): 265 s on 16 vCPUs (AMD EPYC)."]}